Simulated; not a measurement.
{"formula": "Cs3AlGe2O7", "space_group": "C2/c", "property": "shifts of the vibrations at Γ with pressure", "method": {"name": "harmonic modes at Γ, from force constants by perturbation theory in r²SCAN, in cells with 2% less and more volume, with the shape and atoms relaxed", "program": "The DFT code, with our own scripts for the modes and their slopes", "known_error": "In our tests on 14 insulators without moments, half of 62 measured slopes, all under 10 cm⁻¹ per GPa, were met within 0.4, and nine in ten within 1.1."}, "notes": ["A Grüneisen parameter is −d ln ν/d ln V, and a slope is that times the frequency over the bulk modulus, both at zero pressure and 0 K.", "Under 50 cm⁻¹ neither a Grüneisen parameter nor a slope counts as a value, since a small error in the forces can change them much.", "In our tests, two codes' Grüneisen parameters differed by up to 0.15 for lines above 170 cm⁻¹, and mostly by up to 0.4 for those from 90 to 150, and none under 90 was compared. For a line near 90 cm⁻¹ that pressure softens fast, they were −5.9 and −4.4.", "Polar modes are taken at their transverse frequencies.", "The cell's angles change too, so the axes' changes needn't add up to the volume's.", "The remaining notes are on the crystal's structure and ground state.", "The gap in r²SCAN is typically 20 to 30% too narrow, by our tests."], "structure": {"cell": {"a": 9.684, "b": 17.272, "c": 7.657, "beta": 126.72}, "sites": [["Cs", "4e", 0, 0.0125, 0.25], ["Cs", "8f", 0.2112, 0.1956, 0.7307], ["Al", "4e", 0, 0.4415, 0.25], ["Ge", "8f", 0.1618, 0.4009, 0.7388], ["O", "4e", 0, 0.6444, 0.25], ["O", "8f", 0.1005, 0.3788, 0.476], ["O", "8f", 0.1403, 0.1361, 0.0607], ["O", "8f", 0.158, 0.4979, 0.2661]], "relaxed_in": "r²SCAN", "starting_structure": "a measured one from the Crystallography Open Database"}, "values": {"highest_mode_slope_cm-1_per_GPa": 4.9, "highest_mode_gruneisen_parameter": 0.18, "least_gruneisen_parameter_of_modes_from_50_cm-1": -0.11, "modes": [{"frequency_cm-1": 36, "symmetry": "Bg", "allowed_in": "Raman", "gruneisen_parameter": null, "slope_cm-1_per_GPa": null, "kinetic_energy_and_motion": "Cs 58%, O 24%"}, {"frequency_cm-1": 45, "symmetry": "Bu", "allowed_in": "infrared", "gruneisen_parameter": null, "slope_cm-1_per_GPa": null, "kinetic_energy_and_motion": "Cs 80%"}, {"frequency_cm-1": 46, "symmetry": "Ag", "allowed_in": "Raman", "gruneisen_parameter": null, "slope_cm-1_per_GPa": null, "kinetic_energy_and_motion": "Cs 100%"}, {"frequency_cm-1": 46, "symmetry": "Au", "allowed_in": "infrared", "gruneisen_parameter": null, "slope_cm-1_per_GPa": null, "kinetic_energy_and_motion": "Cs 100%"}, {"frequency_cm-1": 49, "symmetry": "Bu", "allowed_in": "infrared", "gruneisen_parameter": null, "slope_cm-1_per_GPa": null, "kinetic_energy_and_motion": "Cs 93%"}, {"frequency_cm-1": 50, "symmetry": "Bg", "allowed_in": "Raman", "gruneisen_parameter": null, "slope_cm-1_per_GPa": null, "kinetic_energy_and_motion": "Cs 92%"}, {"frequency_cm-1": 55, "symmetry": "Ag", "allowed_in": "Raman", "gruneisen_parameter": 2.1, "slope_cm-1_per_GPa": 3.6, "kinetic_energy_and_motion": "Cs 99%"}, {"frequency_cm-1": 60, "symmetry": "Bg", "allowed_in": "Raman", "gruneisen_parameter": 1.9, "slope_cm-1_per_GPa": 3.5, "kinetic_energy_and_motion": "Cs 92%"}, {"frequency_cm-1": 62, "symmetry": "Bg", "allowed_in": "Raman", "gruneisen_parameter": 1.0, "slope_cm-1_per_GPa": 1.9, "kinetic_energy_and_motion": "Cs 88%"}, {"frequency_cm-1": 62, "symmetry": "Au", "allowed_in": "infrared", "gruneisen_parameter": 2.7, "slope_cm-1_per_GPa": 5.1, "kinetic_energy_and_motion": "Cs 85%"}, {"frequency_cm-1": 64, "symmetry": "Bu", "allowed_in": "infrared", "gruneisen_parameter": 2.5, "slope_cm-1_per_GPa": 4.9, "kinetic_energy_and_motion": "Cs 91%"}, {"frequency_cm-1": 67, "symmetry": "Ag", "allowed_in": "Raman", "gruneisen_parameter": 2.5, "slope_cm-1_per_GPa": 5.1, "kinetic_energy_and_motion": "Cs 99%"}, {"frequency_cm-1": 67, "symmetry": "Ag", "allowed_in": "Raman", "gruneisen_parameter": 2.0, "slope_cm-1_per_GPa": 4.1, "kinetic_energy_and_motion": "Cs 95%"}, {"frequency_cm-1": 69, "symmetry": "Bu", "allowed_in": "infrared", "gruneisen_parameter": 3.0, "slope_cm-1_per_GPa": 6.3, "kinetic_energy_and_motion": "Cs 46%, Ge 27%, O 21%"}, {"frequency_cm-1": 77, "symmetry": "Au", "allowed_in": "infrared", "gruneisen_parameter": 1.7, "slope_cm-1_per_GPa": 4.1, "kinetic_energy_and_motion": "Cs 98%"}, {"frequency_cm-1": 80, "symmetry": "Bg", "allowed_in": "Raman", "gruneisen_parameter": 1.4, "slope_cm-1_per_GPa": 3.5, "kinetic_energy_and_motion": "Cs 70%, Ge 16%"}, {"frequency_cm-1": 85, "symmetry": "Bg", "allowed_in": "Raman", "gruneisen_parameter": 2.7, "slope_cm-1_per_GPa": 7.0, "kinetic_energy_and_motion": "O 52%, Cs 36%"}, {"frequency_cm-1": 87, "symmetry": "Au", "allowed_in": "infrared", "gruneisen_parameter": 3.5, "slope_cm-1_per_GPa": 9.2, "kinetic_energy_and_motion": "Cs 56%, Ge 21%, O 19%"}, {"frequency_cm-1": 90, "symmetry": "Bu", "allowed_in": "infrared", "gruneisen_parameter": 2.7, "slope_cm-1_per_GPa": 7.4, "kinetic_energy_and_motion": "O 56%, Cs 30%"}, {"frequency_cm-1": 99, "symmetry": "Bu", "allowed_in": "infrared", "gruneisen_parameter": 2.5, "slope_cm-1_per_GPa": 7.7, "kinetic_energy_and_motion": "Cs 40%, O 32%, Ge 27%"}, {"frequency_cm-1": 100, "symmetry": "Bg", "allowed_in": "Raman", "gruneisen_parameter": 2.8, "slope_cm-1_per_GPa": 8.5, "kinetic_energy_and_motion": "Cs 50%, O 29%, Ge 21%"}, {"frequency_cm-1": 107, "symmetry": "Ag", "allowed_in": "Raman", "gruneisen_parameter": 2.1, "slope_cm-1_per_GPa": 6.9, "kinetic_energy_and_motion": "O 53%, Ge 37%"}, {"frequency_cm-1": 109, "symmetry": "Bg", "allowed_in": "Raman", "gruneisen_parameter": 0.6, "slope_cm-1_per_GPa": 2.0, "kinetic_energy_and_motion": "Ge 44%, O 40%"}, {"frequency_cm-1": 133, "symmetry": "Au", "allowed_in": "infrared", "gruneisen_parameter": 0.2, "slope_cm-1_per_GPa": 1.0, "kinetic_energy_and_motion": "O 72%, Ge 27%"}, {"frequency_cm-1": 134, "symmetry": "Bg", "allowed_in": "Raman", "gruneisen_parameter": 1.4, "slope_cm-1_per_GPa": 5.7, "kinetic_energy_and_motion": "O 81%"}, {"frequency_cm-1": 152, "symmetry": "Bu", "allowed_in": "infrared", "gruneisen_parameter": 0.2, "slope_cm-1_per_GPa": 1.1, "kinetic_energy_and_motion": "O 70%, Ge 29%"}, {"frequency_cm-1": 160, "symmetry": "Ag", "allowed_in": "Raman", "gruneisen_parameter": 0.6, "slope_cm-1_per_GPa": 2.8, "kinetic_energy_and_motion": "Ge 50%, O 49%"}, {"frequency_cm-1": 184, "symmetry": "Bg", "allowed_in": "Raman", "gruneisen_parameter": 0.41, "slope_cm-1_per_GPa": 2.3, "kinetic_energy_and_motion": "Ge 51%, O 44%"}, {"frequency_cm-1": 185, "symmetry": "Ag", "allowed_in": "Raman", "gruneisen_parameter": 0.67, "slope_cm-1_per_GPa": 3.8, "kinetic_energy_and_motion": "O 81%, Ge 19%"}, {"frequency_cm-1": 196, "symmetry": "Au", "allowed_in": "infrared", "gruneisen_parameter": 0.08, "slope_cm-1_per_GPa": 0.5, "kinetic_energy_and_motion": "O 77%, Ge 23%"}, {"frequency_cm-1": 196, "symmetry": "Bg", "allowed_in": "Raman", "gruneisen_parameter": 0.26, "slope_cm-1_per_GPa": 1.6, "kinetic_energy_and_motion": "O 71%, Al 17%"}, {"frequency_cm-1": 198, "symmetry": "Ag", "allowed_in": "Raman", "gruneisen_parameter": 0.6, "slope_cm-1_per_GPa": 3.6, "kinetic_energy_and_motion": "O 62%, Ge 31%"}, {"frequency_cm-1": 202, "symmetry": "Au", "allowed_in": "infrared", "gruneisen_parameter": 0.44, "slope_cm-1_per_GPa": 2.7, "kinetic_energy_and_motion": "O 58%, Ge 33%"}, {"frequency_cm-1": 213, "symmetry": "Bu", "allowed_in": "infrared", "gruneisen_parameter": 0.51, "slope_cm-1_per_GPa": 3.3, "kinetic_energy_and_motion": "O 80%"}, {"frequency_cm-1": 227, "symmetry": "Bu", "allowed_in": "infrared", "gruneisen_parameter": -0.11, "slope_cm-1_per_GPa": -0.8, "kinetic_energy_and_motion": "O 74%, Ge 26%"}, {"frequency_cm-1": 230, "symmetry": "Au", "allowed_in": "infrared", "gruneisen_parameter": 0.63, "slope_cm-1_per_GPa": 4.5, "kinetic_energy_and_motion": "O 89%"}, {"frequency_cm-1": 247, "symmetry": "Ag", "allowed_in": "Raman", "gruneisen_parameter": 0.64, "slope_cm-1_per_GPa": 4.9, "kinetic_energy_and_motion": "O 73%, Ge 27%"}, {"frequency_cm-1": 260, "symmetry": "Au", "allowed_in": "infrared", "gruneisen_parameter": 0.27, "slope_cm-1_per_GPa": 2.2, "kinetic_energy_and_motion": "O 73%, Ge 24%"}, {"frequency_cm-1": 268, "symmetry": "Bu", "allowed_in": "infrared", "gruneisen_parameter": 0.11, "slope_cm-1_per_GPa": 0.9, "kinetic_energy_and_motion": "O 69%, Ge 17%"}, {"frequency_cm-1": 277, "symmetry": "Bg", "allowed_in": "Raman", "gruneisen_parameter": 0.39, "slope_cm-1_per_GPa": 3.3, "kinetic_energy_and_motion": "O 77%"}, {"frequency_cm-1": 288, "symmetry": "Bu", "allowed_in": "infrared", "gruneisen_parameter": -0.01, "slope_cm-1_per_GPa": -0.1, "kinetic_energy_and_motion": "O 81%, Ge 18%"}, {"frequency_cm-1": 292, "symmetry": "Bg", "allowed_in": "Raman", "gruneisen_parameter": 0.02, "slope_cm-1_per_GPa": 0.1, "kinetic_energy_and_motion": "O 76%"}, {"frequency_cm-1": 298, "symmetry": "Ag", "allowed_in": "Raman", "gruneisen_parameter": 0.21, "slope_cm-1_per_GPa": 2.0, "kinetic_energy_and_motion": "O 66%, Al 25%"}, {"frequency_cm-1": 305, "symmetry": "Au", "allowed_in": "infrared", "gruneisen_parameter": 0.08, "slope_cm-1_per_GPa": 0.7, "kinetic_energy_and_motion": "O 74%, Ge 18%"}, {"frequency_cm-1": 308, "symmetry": "Ag", "allowed_in": "Raman", "gruneisen_parameter": 0.4, "slope_cm-1_per_GPa": 3.8, "kinetic_energy_and_motion": "O 76%, Ge 22%"}, {"frequency_cm-1": 320, "symmetry": "Ag", "allowed_in": "Raman", "gruneisen_parameter": 0.05, "slope_cm-1_per_GPa": 0.5, "kinetic_energy_and_motion": "O 73%, Ge 19%"}, {"frequency_cm-1": 326, "symmetry": "Bg", "allowed_in": "Raman", "gruneisen_parameter": 0.13, "slope_cm-1_per_GPa": 1.3, "kinetic_energy_and_motion": "O 73%, Ge 20%"}, {"frequency_cm-1": 327, "symmetry": "Bu", "allowed_in": "infrared", "gruneisen_parameter": 0.17, "slope_cm-1_per_GPa": 1.7, "kinetic_energy_and_motion": "O 80%"}, {"frequency_cm-1": 352, "symmetry": "Bu", "allowed_in": "infrared", "gruneisen_parameter": 0.22, "slope_cm-1_per_GPa": 2.3, "kinetic_energy_and_motion": "O 58%, Al 30%"}, {"frequency_cm-1": 379, "symmetry": "Au", "allowed_in": "infrared", "gruneisen_parameter": 0.11, "slope_cm-1_per_GPa": 1.3, "kinetic_energy_and_motion": "O 49%, Ge 37%"}, {"frequency_cm-1": 417, "symmetry": "Bg", "allowed_in": "Raman", "gruneisen_parameter": 0.09, "slope_cm-1_per_GPa": 1.2, "kinetic_energy_and_motion": "O 83%"}, {"frequency_cm-1": 486, "symmetry": "Au", "allowed_in": "infrared", "gruneisen_parameter": 0.2, "slope_cm-1_per_GPa": 3.0, "kinetic_energy_and_motion": "O 92%"}, {"frequency_cm-1": 491, "symmetry": "Ag", "allowed_in": "Raman", "gruneisen_parameter": 0.16, "slope_cm-1_per_GPa": 2.4, "kinetic_energy_and_motion": "O 98%"}, {"frequency_cm-1": 498, "symmetry": "Ag", "allowed_in": "Raman", "gruneisen_parameter": 0.28, "slope_cm-1_per_GPa": 4.3, "kinetic_energy_and_motion": "O 63%, Ge 36%"}, {"frequency_cm-1": 502, "symmetry": "Au", "allowed_in": "infrared", "gruneisen_parameter": 0.3, "slope_cm-1_per_GPa": 4.5, "kinetic_energy_and_motion": "O 70%, Ge 30%"}, {"frequency_cm-1": 546, "symmetry": "Bg", "allowed_in": "Raman", "gruneisen_parameter": 0.53, "slope_cm-1_per_GPa": 8.8, "kinetic_energy_and_motion": "O 44%, Al 42%"}, {"frequency_cm-1": 553, "symmetry": "Bu", "allowed_in": "infrared", "gruneisen_parameter": 0.61, "slope_cm-1_per_GPa": 10.4, "kinetic_energy_and_motion": "O 47%, Al 37%, Ge 16%"}, {"frequency_cm-1": 579, "symmetry": "Au", "allowed_in": "infrared", "gruneisen_parameter": 0.44, "slope_cm-1_per_GPa": 7.8, "kinetic_energy_and_motion": "O 50%, Al 40%"}, {"frequency_cm-1": 597, "symmetry": "Bu", "allowed_in": "infrared", "gruneisen_parameter": 0.23, "slope_cm-1_per_GPa": 4.2, "kinetic_energy_and_motion": "O 44%, Al 41%"}, {"frequency_cm-1": 607, "symmetry": "Bg", "allowed_in": "Raman", "gruneisen_parameter": 0.38, "slope_cm-1_per_GPa": 7.1, "kinetic_energy_and_motion": "O 43%, Al 41%, Ge 16%"}, {"frequency_cm-1": 631, "symmetry": "Ag", "allowed_in": "Raman", "gruneisen_parameter": 0.41, "slope_cm-1_per_GPa": 8.0, "kinetic_energy_and_motion": "O 46%, Al 35%, Ge 19%"}, {"frequency_cm-1": 746, "symmetry": "Bg", "allowed_in": "Raman", "gruneisen_parameter": 0.39, "slope_cm-1_per_GPa": 9.0, "kinetic_energy_and_motion": "O 87%; stretches Ge–O"}, {"frequency_cm-1": 747, "symmetry": "Bu", "allowed_in": "infrared", "gruneisen_parameter": 0.39, "slope_cm-1_per_GPa": 9.0, "kinetic_energy_and_motion": "O 87%; stretches Ge–O"}, {"frequency_cm-1": 790, "symmetry": "Bg", "allowed_in": "Raman", "gruneisen_parameter": 0.29, "slope_cm-1_per_GPa": 7.1, "kinetic_energy_and_motion": "O 80%, Ge 18%; stretches Ge–O"}, {"frequency_cm-1": 795, "symmetry": "Bu", "allowed_in": "infrared", "gruneisen_parameter": 0.3, "slope_cm-1_per_GPa": 7.3, "kinetic_energy_and_motion": "O 81%, Ge 17%; stretches Ge–O"}, {"frequency_cm-1": 800, "symmetry": "Au", "allowed_in": "infrared", "gruneisen_parameter": 0.3, "slope_cm-1_per_GPa": 7.5, "kinetic_energy_and_motion": "O 81%, Ge 18%; stretches Ge–O"}, {"frequency_cm-1": 810, "symmetry": "Bu", "allowed_in": "infrared", "gruneisen_parameter": 0.28, "slope_cm-1_per_GPa": 7.0, "kinetic_energy_and_motion": "O 82%; stretches Ge–O and Al–O"}, {"frequency_cm-1": 814, "symmetry": "Ag", "allowed_in": "Raman", "gruneisen_parameter": 0.26, "slope_cm-1_per_GPa": 6.5, "kinetic_energy_and_motion": "O 81%; stretches Ge–O and Al–O"}, {"frequency_cm-1": 816, "symmetry": "Ag", "allowed_in": "Raman", "gruneisen_parameter": 0.28, "slope_cm-1_per_GPa": 7.0, "kinetic_energy_and_motion": "O 82%; stretches Ge–O"}, {"frequency_cm-1": 817, "symmetry": "Bg", "allowed_in": "Raman", "gruneisen_parameter": 0.31, "slope_cm-1_per_GPa": 7.7, "kinetic_energy_and_motion": "O 82%; stretches Ge–O and Al–O"}, {"frequency_cm-1": 863, "symmetry": "Au", "allowed_in": "infrared", "gruneisen_parameter": 0.1, "slope_cm-1_per_GPa": 2.8, "kinetic_energy_and_motion": "O 90%; stretches Ge–O and Al–O"}, {"frequency_cm-1": 863, "symmetry": "Ag", "allowed_in": "Raman", "gruneisen_parameter": 0.11, "slope_cm-1_per_GPa": 2.9, "kinetic_energy_and_motion": "O 95%; stretches Ge–O"}, {"frequency_cm-1": 870, "symmetry": "Bg", "allowed_in": "Raman", "gruneisen_parameter": 0.23, "slope_cm-1_per_GPa": 6.0, "kinetic_energy_and_motion": "O 86%; stretches Ge–O and Al–O"}, {"frequency_cm-1": 873, "symmetry": "Bu", "allowed_in": "infrared", "gruneisen_parameter": 0.25, "slope_cm-1_per_GPa": 6.7, "kinetic_energy_and_motion": "O 86%; stretches Ge–O and Al–O"}, {"frequency_cm-1": 879, "symmetry": "Au", "allowed_in": "infrared", "gruneisen_parameter": 0.18, "slope_cm-1_per_GPa": 4.9, "kinetic_energy_and_motion": "O 83%; stretches Al–O and Ge–O"}], "bulk_modulus_GPa": 33, "percent_change_of_axes_for_1_percent_of_volume": {"a": 0.29, "b": 0.5, "c": 0.29}}, "ground_state": {"method": "r²SCAN", "program": "dft", "energy_above_hull_meV_per_atom": 0, "magnetic_order": "none"}, "notes_on_the_results": {"notes": ["A separate calculation of its harmonic spectrum, by frozen waves, found no imaginary mode at its own wavevectors."]}, "run_times": {"this_property": ["r²SCAN relaxation in a fixed cell, 7 runs (26 atoms, 72 k-points): from 27 s (4 steps) to 48 s (5 steps) on 16 vCPUs (AMD EPYC), summing to 4.1 min.", "r²SCAN DFPT Γ-point phonons with their ground state, 3 runs (26 atoms, 3×3×3 k-mesh): 81 s to 3.4 min each on 16 vCPUs (Intel Xeon), summing to 6.4 min.", "Together these used 2.8 vCPU-hours."]}}